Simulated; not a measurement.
{"formula": "Cs3Na2SnP3", "space_group": "Cmce", "property": "Bader charges", "method": {"name": "r²SCAN+rVV10, with Bader's analysis of the density", "program": "our DFT code", "known_error": "In our tests on over 100 crystals, our DFT code's and VASP's mean charges of an element differed by 0.01 e in the median, and by about 0.3 e at most, in perchlorates, where our DFT code's match a calculation with all the electrons."}, "notes": ["Sites are numbered by element in the order of the structure's list, and are given only where an element's atoms differ by 0.05 e or more.", "A Bader charge is not an oxidation state: in a salt it's usually smaller, and in an alloy it also counts how the atoms share the space.", "Our own script averages the atoms' charges, and gives any maximum of the density on a bond between two like atoms of a non-metal or metalloid to those atoms.", "The values leave out spin–orbit coupling.", "The remaining notes are on the crystal's structure and ground state.", "The gap in r²SCAN+rVV10 is typically 20 to 30% too narrow, by our tests."], "values": {"mean_charges_e": {"Cs": 0.7, "Na": 0.8, "Sn": 0.83, "P": -1.5}, "charges_of_unlike_sites_e": {"P1": -1.36, "P2": -1.57}, "mean_basin_volumes_Å3": {"Cs": 39.2, "Na": 9.9, "Sn": 21.9, "P": 40.0}}, "structure": {"cell": {"a": 20.296, "b": 6.809, "c": 16.146}, "sites": [["Cs", "8f", 0, 0.2245, 0.1823], ["Cs", "16g", 0.1674, 0.2228, 0.8239], ["Na", "8d", 0.0805, 0, 0], ["Na", "8d", 0.2451, 0, 0], ["Sn", "8d", 0.4121, 0, 0], ["P", "8f", 0, 0.2015, 0.4164], ["P", "16g", 0.1577, 0.2192, 0.5924]], "relaxed_in": "r²SCAN+rVV10", "starting_structure": "a calculated one from the Materials Project"}, "ground_state": {"method": "r²SCAN+rVV10", "program": "our DFT code", "energy_above_hull_meV_per_atom": 0, "magnetic_order": "none"}, "run_times": {"this_property": ["Our DFT code, r²SCAN+rVV10 single point with Bader charges (36 atoms, 48 k-points): 41 s on 16 vCPUs (AMD EPYC)."]}}